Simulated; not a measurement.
{"material": "amorphous SiO₂/largely crystalline HfO₂ with an oxide layer of 50% B and 50% La", "family": "dipole layers between amorphous silica and largely crystalline hafnia", "design": {"dopant": "B", "codopant": "La", "share": 50}, "added_cations_1e14_per_cm2": {"B": 3.63, "La": 3.63}, "method": "Learned potentials made this structure. NEP89 quenched the two films, and PET-MAD relaxed them, and then, with every mass set to 25 u, melted the middle of the stack at 5000 K, held it at 3200 K for 4.5 ps, cooled it to 1400 K in 9 ps and then to 100 K, and relaxed it. r²SCAN at 500 eV (PAW, Γ point, dipole correction) then relaxed it for up to 12 steps, towards 0.12 eV/Å. Atoms tagged 0 stayed where the potentials put them, and those tagged 2 moved as one body. The undoped stacks' and crystalline oxides' values were calculated beforehand in the DFT code, with the same PAW files. A threshold shift is the vacuum step of a blank, which is the same stack with a layer of HfO₂, less this stack's.", "check_against_measurements": "This method missed its check: for six elements, differences between mean shifts were 0.32 V off, where 0.25 was allowed and predicting no change gives 0.44. That supports a large change's direction, and not its size. The other quantities are unchecked.", "limits": "There is no silicon channel, gate metal or fixed charge, and the layer was put at the interface by hand. The potentials have no explicit long-range electrostatics. PET-MAD's energies favour large dipoles more than r²SCAN's do, so it probably exaggerates differences between layers. The slab's free faces can set its gap. The melt's height is fixed by an assumed volume for each oxide, which the added thickness mostly repeats.", "note": "This is one small glass. Its step scatters from glass to glass by 0.6 to 1.2 V, depending on the layer, so only the mean of many is a prediction. A state's shares are as the DFT code divides it among the atoms, and another division would give other shares.", "zero_of_the_shifts": "The blank only adds HfO₂ to HfO₂, which should shift nothing, yet its vacuum step lies 0.26 ± 0.05 V from that of the stack with no layer, for an unknown cause. So the zero of these shifts is unsure by about that much, and those from the blank were mostly more negative than the measured ones.", "threshold_shift_of_all_cells_V": {"mean": -0.439, "standard_error": 0.071, "cells": 127, "mean_from_the_stack_with_no_layer": -0.179}, "r2SCAN": {"vacuum_step_hafnia_less_silica_eV": -0.246, "slab_gap_eV": 3.714, "highest_filled_state_shares": {"Si": 0.0, "O": 0.96, "Hf": 0.04, "La": 0.0, "B": 0.0}, "lowest_empty_state_shares": {"Si": 0.01, "O": 0.39, "Hf": 0.28, "La": 0.32, "B": 0.0}, "threshold_shift_V": -1.775, "largest_force_left_eV_per_angstrom": 0.54, "dopants": {"B": {"effective_coordination_number": 2.97, "oxygen_bond_angstrom": 1.375, "share_of_its_oxygens_on_Si": 0.45, "share_of_its_oxygens_on_Hf": 0.36}, "La": {"effective_coordination_number": 5.55, "oxygen_bond_angstrom": 2.425, "share_of_its_oxygens_on_Si": 0.39, "share_of_its_oxygens_on_Hf": 0.5}}, "Si_O_Si_bridges": 42, "oxygens_on_one_Si": 12, "O_O_bonds": 0}, "structure_from_the_learned_potentials": {"cell_angstrom": [10.5, 10.5, 29.0], "elements": "Si O O Si O O Si O O O O O O O O O O O Si Si O Si O O O O Si Si O O Si O O Si Si O Si O Si Si O O O O Si Si O O O O O O O Si Si O O O Si Si Si O O Si O O O Si O O O Si O Hf Hf O Hf O O O Hf O O Hf O O O O O O Hf Hf Hf O O O O Hf O Hf Hf O O Hf Hf O O Hf O Hf Hf O Hf O Hf O Hf O O O O O Hf O O Hf O O O Hf O O O O O O O O O O O Hf O Hf O La O O O B La La B O O O O O La O O B B O", "tags": "11011001011100100110111101100100010001010000011110010010001101101000101011122212211221222112121122221112122112222112111122112212112121122122111211111111111111111111", "positions_angstrom": [[5.559, 0.337, 14.114], [3.423, 6.615, 9.964], [6.627, 9.704, 5.516], [1.057, 1.139, 12.108], [5.582, 6.682, 11.417], [6.718, 4.893, 7.71], [4.509, 2.993, 8.423], [5.907, 2.865, 9.21], [7.6, 8.615, 7.808], [1.221, 2.251, 13.233], [3.53, 5.621, 12.613], [6.798, 9.753, 10.206], [5.556, 5.339, 5.373], [1.045, 4.351, 6.033], [3.933, 9.815, 10.001], [8.348, 3.036, 8.373], [1.243, 9.675, 5.647], [7.163, 4.697, 10.36], [0.387, 5.585, 10.841], [0.204, 8.68, 6.423], [3.395, 8.177, 11.971], [6.995, 0.068, 11.628], [2.383, 0.186, 12.026], [0.114, 6.836, 9.868], [4.457, 6.346, 7.492], [8.101, 9.695, 12.498], [3.986, 6.727, 11.5], [7.862, 9.688, 6.593], [9.864, 2.401, 6.336], [1.674, 4.596, 10.53], [4.021, 10.445, 8.532], [7.293, 3.114, 5.925], [2.915, 6.08, 5.4], [0.724, 3.352, 9.967], [3.371, 5.82, 8.555], [4.822, 3.277, 6.843], [7.117, 3.914, 8.954], [9.277, 9.121, 9.96], [1.555, 5.878, 6.289], [7.093, 6.17, 11.15], [3.652, 4.265, 8.972], [3.831, 10.454, 5.412], [1.917, 5.953, 7.87], [3.85, 1.557, 8.622], [6.113, 4.17, 6.371], [2.812, 9.422, 11.111], [7.636, 7.191, 10.021], [9.721, 6.174, 14.546], [7.432, 1.583, 11.432], [1.891, 1.73, 6.265], [5.171, 9.845, 7.551], [0.862, 1.916, 10.668], [8.015, 0.734, 7.081], [0.844, 2.901, 6.77], [0.136, 7.136, 13.632], [9.223, 9.119, 5.915], [2.683, 10.059, 7.697], [0.941, 3.118, 8.383], [0.189, 8.445, 9.558], [7.775, 8.693, 9.457], [2.395, 0.167, 6.21], [0.53, 6.077, 12.391], [5.6, 10.484, 12.52], [8.362, 2.306, 6.902], [1.427, 9.01, 10.382], [4.749, 7.971, 5.493], [0.517, 7.113, 6.032], [4.431, 6.442, 5.878], [7.832, 5.796, 12.505], [0.293, 8.938, 8.03], [9.898, 4.264, 10.514], [5.069, 9.499, 5.952], [9.696, 7.278, 19.985], [8.647, 2.165, 19.597], [9.792, 9.086, 19.049], [3.661, 9.192, 21.808], [4.778, 7.444, 22.097], [6.143, 0.441, 23.569], [4.288, 2.694, 17.569], [3.659, 5.697, 21.808], [4.776, 0.443, 22.094], [9.241, 5.42, 17.84], [9.246, 10.193, 17.246], [7.442, 9.186, 23.198], [3.661, 2.195, 21.806], [6.978, 3.607, 16.764], [8.911, 5.69, 21.809], [6.187, 2.187, 21.611], [8.586, 0.437, 23.619], [8.144, 8.998, 15.514], [1.454, 8.015, 16.511], [2.193, 9.191, 23.201], [8.398, 5.709, 19.621], [3.337, 3.945, 23.621], [5.157, 9.426, 17.939], [4.675, 3.664, 19.956], [8.586, 3.935, 23.618], [4.776, 3.946, 22.094], [8.591, 7.439, 23.625], [7.438, 2.186, 23.195], [2.78, 0.916, 16.198], [6.691, 1.471, 14.358], [2.768, 0.59, 18.21], [2.19, 2.193, 23.196], [3.063, 4.221, 16.686], [0.894, 3.943, 23.57], [8.912, 9.186, 21.808], [5.236, 7.296, 17.862], [1.34, 5.265, 16.787], [10.03, 7.438, 22.1], [10.026, 3.938, 22.095], [0.941, 9.182, 21.617], [7.441, 5.687, 23.198], [9.698, 0.4, 19.973], [6.354, 9.89, 19.449], [3.342, 7.445, 23.627], [3.241, 9.244, 19.067], [4.521, 5.4, 17.444], [3.268, 7.841, 17.423], [9.891, 8.013, 16.908], [6.189, 9.185, 21.613], [6.149, 7.439, 23.571], [3.421, 2.221, 19.413], [9.887, 4.054, 19.977], [6.144, 3.941, 23.569], [2.19, 5.694, 23.2], [7.736, 8.644, 18.939], [0.937, 2.187, 21.613], [7.154, 1.11, 18.82], [0.259, 4.092, 18.135], [6.188, 5.688, 21.612], [9.647, 2.483, 17.874], [0.939, 5.687, 21.615], [6.407, 7.494, 16.155], [1.289, 8.802, 18.657], [3.336, 0.444, 23.619], [8.91, 2.186, 21.805], [5.898, 9.435, 14.909], [0.899, 7.438, 23.576], [0.895, 0.443, 23.57], [4.65, 7.824, 19.801], [5.876, 4.049, 18.342], [4.47, 0.369, 20.016], [10.026, 0.437, 22.095], [1.813, 2.634, 16.087], [7.972, 5.539, 15.76], [7.443, 3.816, 19.637], [8.98, 3.466, 14.767], [10.21, 0.278, 12.406], [4.156, 4.852, 13.613], [0.736, 4.11, 14.264], [8.133, 1.696, 16.098], [9.083, 9.063, 16.523], [1.66, 9.853, 15.925], [2.072, 3.528, 18.763], [3.332, 4.597, 14.741], [6.676, 5.994, 18.565], [4.163, 0.792, 14.806], [7.341, 3.396, 12.73], [10.062, 8.484, 12.999], [5.391, 4.362, 13.536], [6.793, 8.654, 15.517], [9.457, 9.658, 12.602], [1.408, 7.387, 14.611]]}, "structure_after_r2SCAN": {"cell_angstrom": [10.5, 10.5, 29.0], "elements": "Si O O Si O O Si O O O O O O O O O O O Si Si O Si O O O O Si Si O O Si O O Si Si O Si O Si Si O O O O Si Si O O O O O O O Si Si O O O Si Si Si O O Si O O O Si O O O Si O Hf Hf O Hf O O O Hf O O Hf O O O O O O Hf Hf Hf O O O O Hf O Hf Hf O O Hf Hf O O Hf O Hf Hf O Hf O Hf O Hf O O O O O Hf O O Hf O O O Hf O O O O O O O O O O O Hf O Hf O La O O O B La La B O O O O O La O O B B O", "tags": "11011001011100100110111101100100010001010000011110010010001101101000101011122212211221222112121122221112122112222112111122112212112121122122111211111111111111111111", "positions_angstrom": [[5.51, 0.694, 13.845], [3.46, 6.687, 9.903], [6.627, 9.704, 5.516], [1.123, 1.114, 12.239], [5.642, 6.81, 11.372], [6.718, 4.893, 7.71], [4.509, 2.993, 8.423], [5.898, 2.889, 9.229], [7.6, 8.615, 7.808], [1.446, 1.976, 13.563], [3.601, 5.573, 12.39], [6.781, 9.841, 10.087], [5.556, 5.339, 5.373], [1.045, 4.351, 6.033], [3.913, 9.784, 9.975], [8.348, 3.036, 8.373], [1.243, 9.675, 5.647], [7.164, 4.785, 10.315], [0.362, 5.669, 10.7], [0.204, 8.68, 6.423], [3.446, 8.193, 11.958], [7.033, 0.262, 11.429], [2.399, 0.166, 11.97], [-0.002, 6.849, 9.689], [4.457, 6.346, 7.492], [8.039, 9.861, 12.38], [4.045, 6.783, 11.418], [7.862, 9.688, 6.593], [9.864, 2.401, 6.336], [1.667, 4.702, 10.418], [4.021, 10.445, 8.532], [7.293, 3.114, 5.925], [2.915, 6.08, 5.4], [0.74, 3.406, 9.972], [3.371, 5.82, 8.555], [4.822, 3.277, 6.843], [7.117, 3.914, 8.954], [9.28, 9.212, 9.948], [1.555, 5.878, 6.289], [7.133, 6.264, 11.11], [3.652, 4.265, 8.972], [3.831, 10.454, 5.412], [1.917, 5.953, 7.87], [3.85, 1.557, 8.622], [6.113, 4.17, 6.371], [2.808, 9.387, 11.087], [7.683, 7.261, 9.985], [10.046, 6.284, 14.411], [7.703, 1.675, 11.116], [1.891, 1.73, 6.265], [5.171, 9.845, 7.551], [0.941, 2.132, 10.936], [8.015, 0.734, 7.081], [0.844, 2.901, 6.77], [0.287, 7.329, 13.438], [9.223, 9.119, 5.915], [2.683, 10.059, 7.697], [0.941, 3.118, 8.383], [0.155, 8.465, 9.542], [7.785, 8.76, 9.433], [2.395, 0.167, 6.21], [0.609, 6.285, 12.167], [5.596, 10.923, 12.224], [8.362, 2.306, 6.902], [1.406, 8.927, 10.412], [4.749, 7.971, 5.493], [0.517, 7.113, 6.032], [4.431, 6.442, 5.878], [7.93, 5.943, 12.447], [0.293, 8.938, 8.03], [9.895, 4.304, 10.498], [5.069, 9.499, 5.952], [9.93, 7.848, 19.502], [8.817, 2.74, 19.183], [10.055, 9.697, 18.668], [3.898, 9.77, 21.328], [5.015, 8.021, 21.617], [6.38, 1.018, 23.089], [4.561, 3.331, 17.194], [3.896, 6.275, 21.328], [5.013, 1.02, 21.614], [9.439, 5.885, 17.317], [9.684, 10.753, 16.853], [7.679, 9.764, 22.717], [3.898, 2.772, 21.326], [7.156, 4.134, 16.33], [9.148, 6.267, 21.328], [6.424, 2.764, 21.13], [8.823, 1.014, 23.139], [8.175, 9.881, 15.294], [1.592, 8.24, 16.181], [2.43, 9.768, 22.721], [8.684, 6.261, 19.092], [3.574, 4.522, 23.14], [5.483, 9.99, 17.345], [4.874, 4.257, 19.505], [8.823, 4.513, 23.138], [5.012, 4.523, 21.614], [8.828, 8.016, 23.145], [7.675, 2.764, 22.715], [2.426, 1.38, 15.467], [6.651, 1.803, 14.137], [2.948, 1.196, 17.515], [2.427, 2.77, 22.716], [3.24, 4.746, 16.449], [1.131, 4.521, 23.09], [9.149, 9.764, 21.328], [5.486, 7.86, 17.355], [1.689, 6.084, 16.604], [10.267, 8.016, 21.62], [10.263, 4.516, 21.615], [1.178, 9.759, 21.137], [7.678, 6.265, 22.717], [9.963, 1.016, 19.524], [6.536, 10.38, 18.98], [3.579, 8.023, 23.147], [3.464, 9.888, 18.351], [4.772, 5.988, 16.877], [3.527, 8.418, 16.883], [9.988, 8.493, 16.334], [6.426, 9.762, 21.133], [6.386, 8.016, 23.091], [3.666, 2.764, 18.92], [10.141, 4.586, 19.48], [6.381, 4.519, 23.089], [2.427, 6.271, 22.72], [8.024, 9.292, 18.447], [1.174, 2.764, 21.132], [7.358, 1.642, 18.379], [0.452, 4.581, 17.604], [6.425, 6.266, 21.132], [9.724, 3.014, 17.432], [1.176, 6.264, 21.135], [6.783, 7.947, 15.701], [1.51, 9.291, 18.16], [3.573, 1.022, 23.139], [9.147, 2.763, 21.325], [5.895, 9.761, 14.522], [1.136, 8.015, 23.096], [1.132, 1.02, 23.09], [4.958, 8.527, 19.255], [6.101, 4.665, 17.93], [4.636, 0.932, 19.48], [10.263, 1.015, 21.615], [1.567, 3.329, 15.951], [7.908, 5.887, 15.062], [7.657, 4.404, 19.201], [9.086, 3.605, 14.194], [10.222, 0.336, 12.411], [4.282, 4.93, 13.44], [0.811, 4.246, 13.883], [8.197, 2.055, 15.88], [9.297, 9.653, 16.138], [1.667, 10.142, 15.501], [2.295, 4.089, 18.338], [3.394, 4.569, 14.459], [6.886, 6.593, 18.157], [4.083, 1.17, 14.433], [7.408, 3.416, 12.516], [9.874, 8.526, 12.89], [5.593, 4.68, 13.456], [6.952, 9.201, 15.155], [9.386, 9.755, 12.533], [1.619, 7.746, 14.204]]}, "run_times": ["melt and quench of 2 cells with the learned potential PET-MAD, 64 runs (164 atoms): 2,577 to 6,967 s each on 4 vCPUs (AMD EPYC, Intel Xeon).", "r²SCAN relaxation, 128 runs (164 atoms): 108 to 1,309 s each on 16 vCPUs (AMD EPYC, Intel Xeon).", "HSE06 single point, 4 runs (164 atoms): 462 to 639 s each on 16 vCPUs (AMD EPYC)."]}